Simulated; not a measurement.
{"formula": "ScNbMn4", "space_group": "R3m", "property": "orbital make-up of the electronic states", "method": {"name": "r²SCAN, with Löwdin's projections of the states", "program": "our DFT code", "known_error": "In our tests on 61 crystals, our DFT code and VASP agreed within 0.05 eV on a centre and 1 point on a share nine times in ten, but another choice of orbitals often changes a share by 10 to 60% of itself, and typically moves a centre by 0.1 eV, or by 0.3 for an early metal's d and 0.7 for a metal's p."}, "notes": ["Our DFT code projects the states on free atoms' orbitals, made orthogonal by Löwdin's method, and our own script averages over energy, so counts and shares are approximate.", "A shell's centre is the mean energy of the middle 80% of its filled states, over all its element's atoms, and its marks are the means around their 10% and 90% points. Its count includes its share of the bonds, so a formally empty shell has one too.", "Energies are from the Fermi level, and states are counted down to −12 eV, or −17 for Sc 3d and Nb 4d. A shell may have gaps between its marks, so its centre is a mean and needn't be a level. Weight in a distant band can pull a mark far out, and the centre too.", "Densities of states are of both spins, and are converged to about 5%, except beside narrow peaks and in dips. Those at the Fermi level are averaged over about 0.1 eV, so beside a steep edge they take in its tail.", "The rest of the states lies in shells that aren't named, such as most elements' outer s, or in no orbital, as between the atoms. Most metals' empty p shells aren't projected on, so their neighbours' counts and shares take in part of that weight.", "The d shell of Sc is wide enough to take in part of the neighbours' states, so its weight in the filled states and at the Fermi level can be too high.", "The remaining notes are on the crystal's structure and ground state.", "r²SCAN can give a metal moments that are too large, or that the real one lacks, and can choose the wrong order.", "r²SCAN's large moments on Mn made several metals' volumes over 5% too large in our tests."], "caution": "The crystal's structure or ground state is in some doubt; see the notes after the results.", "values": {"filled_shells": {"Sc 3d": {"electrons_per_atom": 1.9, "centre_eV": -1.7, "lower_mark_eV": -4.0, "upper_mark_eV": -0.3}, "Nb 4d": {"electrons_per_atom": 4.4, "centre_eV": -1.89, "lower_mark_eV": -4.0, "upper_mark_eV": -0.5}, "Mn 3d": {"electrons_per_atom": 5.7, "centre_eV": -2.76, "lower_mark_eV": -4.1, "upper_mark_eV": -0.9}}, "states_at_the_fermi_level_per_eV_per_atom": 0.75, "mean_states_per_eV_per_atom_in_ranges_from_the_fermi_level": {"−1.5 to 0 eV": 0.96, "−0.3 to 0 eV": 0.89, "0 to 0.3 eV": 0.66, "0 to 1.5 eV": 1.14}, "shares_at_the_fermi_level_percent": {"Mn 3d": 46, "Nb 4d": 22, "Sc 3d": 13, "the rest": 19}, "states_at_the_fermi_level_per_eV_per_atom_of_its_element": {"Sc 3d": 0.57, "Nb 4d": 0.99, "Mn 3d": 0.52}}, "structure": {"cell": {"a": 5.201, "c": 12.012}, "sites": [["Sc", "3a", 0, 0, 0], ["Nb", "3a", 0, 0, 0.251], ["Mn", "3a", 0, 0, 0.6288], ["Mn", "9b", 0.167, 0.833, 0.4628]], "relaxed_in": "r²SCAN", "starting_structure": "a calculated one from the Open Quantum Materials Database"}, "ground_state": {"method": "r²SCAN", "program": "our DFT code", "energy_above_hull_meV_per_atom": 50, "magnetic_order": "ferrimagnetic"}, "notes_on_the_results": {"notes": ["Within 1.5 eV of the Fermi level the density of states, per eV and atom and averaged over about 0.1 eV, is highest (1.86) at +0.90 eV. It stays above half of that from +0.38 to +1.43 eV. Within 1.5 eV of the Fermi level it is lowest (0.62) at +0.15 eV.", "The remaining notes are on the crystal's structure and ground state.", "The crystal's relaxation began in space group F-43m with 6 atoms in the primitive cell, and didn't keep that symmetry.", "Against the structure on which the magnetic orders were first compared, the lowest one's relaxation strains the crystal by up to 4.0%."]}, "run_times": {"this_property": ["Our DFT code, r²SCAN single point with density of states (6 atoms, 9×9×9 k-mesh, 16×16×16 k-mesh for the density of states, spin-polarised): 73 s on 16 vCPUs (AMD EPYC)."]}}